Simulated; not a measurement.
{"formula": "HfGeO4", "space_group": "I4_1/a", "property": "surface energy and band edges", "of": {"face": "(1 0 1)", "termination": "HfO, with O at 0.29 Å beneath it as cut"}, "method": {"name": "r²SCAN on a slab, with HSE06 for the band edges that are marked so", "program": "our DFT code", "known_error": "In our tests on ten faces, ionisation energies were on average 0.4 eV off in HSE06 and 0.8 in r²SCAN, and up to 1.1 and 1.7 too low (MgO), and seven faces' affinities 0.3 and 0.4 eV off on average, and up to 0.9 and 1.2; the surface energy is untested."}, "notes": ["The band edges are the crystal's own, and leave out the face's states in the gap.", "The cut breaks 21.3 Hf–O (2.13 to 2.26 Å) bonds per nm², for the two new faces together.", "The slab is bare and stoichiometric. A learned potential (PET-OMat) chose its cut and starting positions, from which r²SCAN relaxed it, with its middle held. A reconstruction may have been missed.", "The values leave out spin–orbit coupling.", "The remaining notes are on the crystal's structure and ground state.", "The gap in r²SCAN is typically 20 to 30% too narrow, by our tests."], "values": {"surface_energy_J_per_m2": 1.78, "ionisation_energy_eV": 6.94, "electron_affinity_eV": 1.94, "ionisation_energy_hse06_eV": 7.69, "electron_affinity_hse06_eV": 1.48, "gap_at_face_eV": 4.17, "filled_surface_states_above_valence_top_eV": 0.49, "empty_surface_states_below_conduction_bottom_eV": 0.35, "tensile_surface_stress_averaged_over_directions_N_per_m": 1.1, "outer_atoms_move_out_from_slab_middle_A": {"Hf": -0.32, "O": 0.25}}, "structure": {"origin_choice": 2, "cell": {"a": 4.854, "c": 10.52}, "sites": [["Hf", "4a", 0, 0.25, 0.125], ["Ge", "4b", 0, 0.25, 0.625], ["O", "16f", 0.1725, 0.0182, 0.2933]], "relaxed_in": "r²SCAN", "starting_structure": "a measured one from the Crystallography Open Database", "slab": {"atoms": 60, "thickness_A": 22.0, "surface_cell": {"a": 4.85, "b": 6.28, "gamma": 112.7}}}, "ground_state": {"method": "r²SCAN", "program": "our DFT code", "energy_above_hull_meV_per_atom": 0, "magnetic_order": "none"}, "notes_on_the_results": {"notes": ["Another cut of this face gives 1.88 J/m².", "The remaining notes are on the crystal's structure and ground state.", "An estimate puts this formula's other structure higher. It rests on a stored DFT result in VASP's r²SCAN+D4, shifted by a fit to the scale of our DFT code's r²SCAN. Only the shift depends on a structure that a learned potential relaxed."]}, "run_times": {"this_property": ["The learned potential PET-OMat, first guess at the structure, which DFT may not use (12 atoms): 10 s on 4 vCPUs (AMD EPYC).", "The learned potential PET-OMat, screening and relaxations of candidate slabs, 3 runs (at most 128 atoms): from 75 s (1 face) to 6.8 min (12 faces) on 16 vCPUs, summing to 10 min.", "Our DFT code, r²SCAN relaxation in a fixed cell, 8 runs (cell with vacuum): from 24 s (24 atoms, 16 k-points, 6 steps) to 4.7 min (60 atoms, 9 k-points, 9 steps) on 16 vCPUs (AMD EPYC), summing to 16 min.", "Our DFT code, r²SCAN single point, 8 runs: from 3 s (12 atoms, 5×5×5 k-mesh) to 16 s (24 atoms, 25 k-points, cell with vacuum) on 4 vCPUs (AMD EPYC), summing to 77 s.", "Our DFT code, r²SCAN single point, 7 runs (cell with vacuum): from 13 s (36 atoms, 20 k-points) to 28 s (60 atoms, 20 k-points) on 16 vCPUs (AMD EPYC), summing to 2.7 min.", "Our DFT code, r²SCAN single point with band energies, 4 runs (cell with vacuum): from 25 s (36 atoms, 25 k-points, bands at 38 k-points) to 66 s (60 atoms, 20 k-points, bands at 29 k-points) on 16 vCPUs (AMD EPYC), summing to 3.6 min.", "Our DFT code, r²SCAN single point with band energies, 2 runs (12 atoms, bands at 1 k-point): 3 s (4×4×4 k-mesh) and 3 s (75 k-points) on 4 vCPUs (AMD EPYC).", "Our DFT code, HSE06 single point with band energies (12 atoms, 4×4×4 k-mesh, bands at 2 k-points): 30 s on 16 vCPUs (AMD EPYC).", "Our DFT code, HSE06 single point, 4 runs (cell with vacuum): from 59 s (24 atoms, 9 k-points) to 4.4 min (36 atoms, 4 k-points) on 16 vCPUs (AMD EPYC), summing to 9.5 min.", "Together these used 11 vCPU-hours.", "These runs were for 4 cuts of its faces together."]}}